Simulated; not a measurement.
{"formula": "Ca2Sb", "space_group": "I4/mmm", "property": "surface energy and work function", "of": {"face": "(1 0 1)", "termination": "half a plane of Ca, with Ca at 0.80 Å and Sb at 1.66 Å beneath it as cut"}, "method": {"name": "r²SCAN+rVV10 on a slab", "program": "dft", "known_error": "In our r²SCAN tests, work functions were 0.2 eV too low on average and up to 0.7 (37 faces of 16 crystals), and five elements' mean surface energies within 21% of measurement; compounds' are untested."}, "notes": ["The surface stress is rough: in our test on one face of a metal, it went from 0.8 to 1.9 N/m with the mesh and the thickness.", "The cut leaves half of one plane on each side, and a face that ends in a whole plane can have very different values.", "The cut breaks 14.6 Ca–Ca (3.35 to 3.76 Å) and 14.6 Ca–Sb (3.27 to 3.42 Å) bonds per nm², for the two new faces together.", "The slab is bare and stoichiometric. A learned potential (PET-OMat) chose its cut and starting positions, from which r²SCAN+rVV10 relaxed it. A reconstruction may have been missed, and no other thickness was tried.", "The values leave out spin–orbit coupling."], "caution": "Some of these results are doubtful; see the notes after them.", "structure": {"cell": {"a": 4.74, "c": 16.645}, "sites": [["Ca", "4c", 0, 0.5, 0], ["Ca", "4e", 0, 0, 0.1752], ["Sb", "4e", 0, 0, 0.3644]], "relaxed_in": "r²SCAN+rVV10", "starting_structure": "a calculated one from the Materials Project", "slab": {"atoms": 36, "thickness_A": 13.7, "surface_cell": {"a": 4.74, "b": 17.31, "gamma": 90.0}}}, "values": {"surface_energy_J_per_m2": 0.76, "work_function_eV": null, "tensile_surface_stress_averaged_over_directions_N_per_m": 0.3, "outer_atoms_move_out_from_slab_middle_A": {"Ca": 0.25}}, "ground_state": {"method": "r²SCAN+rVV10", "program": "dft", "energy_above_hull_meV_per_atom": 0, "magnetic_order": "none"}, "notes_on_the_results": {"notes": ["The crystal has next to no gap, but the slab has one of 0.45 eV, and its Fermi level is taken at the middle of that. So its levels are unreliable, and aren't given as values.", "Another cut of this face gives 0.76 J/m², as the mean of its two sides.", "The remaining notes are on the crystal's structure and ground state.", "In r²SCAN+rVV10, a gap as narrow as this crystal's is often half the real one, or less."]}, "run_times": {"this_property": ["The learned potential PET-OMat, first guess at the structure, which DFT may not use (6 atoms): 12 s on 4 vCPUs (AMD EPYC).", "The learned potential PET-OMat, screening and relaxations of candidate slabs, 3 runs (at most 128 atoms): from 25 s (1 face) to 2.3 min (12 faces) on 16 vCPUs (AMD EPYC), summing to 3.3 min.", "r²SCAN+rVV10 relaxation in a fixed cell, 5 runs (cell with vacuum): from 13 s (12 atoms, 64 k-points, 4 steps) to 2.9 min (48 atoms, 16 k-points, 6 steps) on 16 vCPUs, summing to 7.3 min.", "r²SCAN+rVV10 single point, 8 runs: from 19 s (12 atoms, 144 k-points, cell with vacuum) to 2.3 min (48 atoms, 30 k-points, cell with vacuum) on 16 vCPUs, summing to 9.9 min.", "r²SCAN+rVV10 single point, 2 runs (6 atoms): 32 s (1,152 k-points) and 1.8 min (1,080 k-points) on 4 vCPUs.", "r²SCAN+rVV10 single point with band energies, 4 runs (cell with vacuum): from 24 s (12 atoms, 144 k-points, bands at 17 k-points) to 3.0 min (48 atoms, 30 k-points, bands at 14 k-points) on 16 vCPUs (Intel Xeon), summing to 7.1 min.", "Together these used 7.5 vCPU-hours.", "These runs were for 5 cuts of its faces together."]}}